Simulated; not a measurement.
{"formula": "AuF", "space_group": "I4_1/amd", "property": "band gap", "method": {"name": "HSE06, without phonons or spin–orbit coupling, but for the values that name the coupling", "program": "dft", "known_error": "In our tests on 150 semiconductors to which it gave 1 to 4 eV, HSE06 missed the measured gap by 0.3 eV on average, and was up to about 1 eV too narrow in ionic ones."}, "notes": ["The change that spin–orbit coupling makes to the gap is from HSE06 made self-consistent with it.", "In our tests on 16 gaps under 4 eV, HSE06 with the coupling was 0.2 eV narrower than measured on average, and it can be 1 eV narrower in an ionic crystal."], "structure": {"origin_choice": 2, "cell": {"a": 6.539, "c": 7.237}, "sites": [["Au", "8c", 0, 0, 0], ["F", "8e", 0, 0.25, 0.1745]], "relaxed_in": "r²SCAN", "starting_structure": "a calculated one from the Open Quantum Materials Database"}, "values": {"band_gap_eV": 1.6, "gap_type": "direct", "valence_top_at": "Γ", "conduction_bottom_at": "Γ", "least_direct_gap_eV": 1.6, "band_gap_with_spin_orbit_eV": 1.38, "least_direct_gap_with_spin_orbit_eV": 1.38}, "ground_state": {"method": "r²SCAN", "program": "dft", "energy_above_hull_meV_per_atom": 164, "band_gap_eV": 0.76, "band_gap_with_spin_orbit_eV": 0.57, "magnetic_order": "none"}, "notes_on_the_results": {"notes": ["The remaining notes are on the crystal's structure and ground state.", "Another structure of this formula, one from OQMD in space group Pnma, lies 134 meV per atom below the crystal."]}, "run_times": {"this_property": ["HSE06 single point with band energies (8 atoms, 5×5×5 k-mesh, bands at 3 k-points): 16 s on 16 vCPUs (AMD EPYC).", "HSE06 single point (8 atoms, 3×3×3 k-mesh): 5 s on 16 vCPUs (AMD EPYC).", "HSE06+SOC single point (8 atoms, 3×3×3 k-mesh): 27 s on 16 vCPUs (AMD EPYC).", "Together these used 13 vCPU-minutes."]}}